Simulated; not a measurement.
{"formula": "Mg2IrP", "space_group": "Amm2", "property": "orbital make-up of the electronic states", "method": {"name": "r²SCAN, with Löwdin's projections of the states", "program": "our DFT code", "known_error": "In our tests on 61 crystals, our DFT code and VASP agreed within 0.05 eV on a centre and 1 point on a share nine times in ten, but another choice of orbitals often changes a share by 10 to 60% of itself, and typically moves a centre by 0.1 eV, or by 0.3 for an early metal's d and 0.7 for a metal's p."}, "notes": ["Our DFT code projects the states on free atoms' orbitals, made orthogonal by Löwdin's method, and our own script averages over energy, so counts and shares are approximate.", "A shell's centre is the mean energy of the middle 80% of its filled states, over all its element's atoms, and its marks are the means around their 10% and 90% points. Its count includes its share of the bonds, so a formally empty shell has one too.", "Energies are from the Fermi level, and states are counted down to −12 eV, or −17 for P 3p. A shell may have gaps between its marks, so its centre is a mean and needn't be a level. Weight in a distant band can pull a mark far out, and the centre too.", "Densities of states are of both spins, and are converged to about 5%, except beside narrow peaks and in dips. Those at the Fermi level are averaged over about 0.1 eV, so beside a steep edge they take in its tail.", "The rest of the states lies in shells that aren't named, such as most elements' outer s, or in no orbital, as between the atoms. Most metals' empty p shells aren't projected on, so their neighbours' counts and shares take in part of that weight.", "These states are calculated without spin–orbit coupling, which would split Ir 5d."], "structure": {"cell": {"a": 3.492, "b": 4.057, "c": 9.791}, "sites": [["Mg", "2a", 0, 0, 0], ["Mg", "2b", 0.5, 0, 0.2992], ["Ir", "2a", 0, 0, 0.717], ["P", "2b", 0.5, 0, 0.5723]], "relaxed_in": "r²SCAN", "starting_structure": "a calculated one from the Alexandria database"}, "values": {"filled_shells": {"Ir 5d": {"electrons_per_atom": 8.4, "centre_eV": -2.89, "lower_mark_eV": -5.4, "upper_mark_eV": -1.0}, "P 3p": {"electrons_per_atom": 4.2, "centre_eV": -4.31, "lower_mark_eV": -6.4, "upper_mark_eV": -0.6}}, "states_at_the_fermi_level_per_eV_per_atom": 0.39, "mean_states_per_eV_per_atom_in_ranges_from_the_fermi_level": {"−1.5 to 0 eV": 0.52, "−0.3 to 0 eV": 0.45, "0 to 0.3 eV": 0.32, "0 to 1.5 eV": 0.28}, "shares_at_the_fermi_level_percent": {"P 3p": 38, "Ir 5d": 33, "the rest": 29}, "states_at_the_fermi_level_per_eV_per_atom_of_its_element": {"Ir 5d": 0.51, "P 3p": 0.59}}, "ground_state": {"method": "r²SCAN", "program": "our DFT code", "energy_above_hull_meV_per_atom": 104, "magnetic_order": "none"}, "notes_on_the_results": {"notes": ["Within 1.5 eV of the Fermi level the density of states, per eV and atom and averaged over about 0.1 eV, is highest (0.91) at the lower end of that range. Within 1.5 eV of the Fermi level it is lowest (0.26) at +1.45 eV."]}, "run_times": {"this_property": ["Our DFT code, r²SCAN single point with density of states (4 atoms, 10×10×10 k-mesh, 6,156-point k-mesh for the density of states): 18 s on 16 vCPUs (AMD EPYC)."]}}